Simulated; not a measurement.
{"formula": "GaF3", "space_group": "Im-3", "property": "Bader charges", "method": {"name": "r²SCAN, with Bader's analysis of the density", "program": "our DFT code", "known_error": "In our tests on over 100 crystals, our DFT code's and VASP's mean charges of an element differed by 0.01 e in the median, and by about 0.3 e at most, in perchlorates, where our DFT code's match a calculation with all the electrons."}, "notes": ["A Bader charge is not an oxidation state: in a salt it's usually smaller, and in an alloy it also counts how the atoms share the space.", "Our own script averages the atoms' charges, and gives any maximum of the density on a bond between two like atoms of a non-metal or metalloid to those atoms.", "The remaining notes are on the crystal's structure and ground state.", "The gap of a halide in r²SCAN is typically 25 to 35% too narrow, by our tests."], "values": {"mean_charges_e": {"Ga": 2.26, "F": -0.75}, "mean_basin_volumes_Å3": {"Ga": 6.4, "F": 13.8}}, "structure": {"cell": {"a": 7.297}, "sites": [["Ga", "8c", 0.25, 0.25, 0.25], ["F", "24g", 0, 0.1998, 0.2927]], "relaxed_in": "r²SCAN", "starting_structure": "a calculated one from the Open Quantum Materials Database"}, "ground_state": {"method": "r²SCAN", "program": "our DFT code", "energy_above_hull_meV_per_atom": 9, "magnetic_order": "none"}, "notes_on_the_results": {"notes": ["The remaining notes are on the crystal's structure and ground state.", "The crystal lies 9 meV per atom above another structure of this formula, a measured one (COD 8100893) in space group R-3c."]}, "run_times": {"this_property": ["Our DFT code, r²SCAN single point with Bader charges (16 atoms, 6×6×6 k-mesh): 12 s on 4 vCPUs (AMD EPYC)."]}}